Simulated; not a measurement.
{"formula": "Hf3Ni4Sb4", "space_group": "I-42m", "property": "Seebeck coefficient against doping and temperature", "of": {"carriers": "holes"}, "method": {"name": "Boltzmann equation at a constant relaxation time, on r²SCAN's bands with spin–orbit coupling", "program": "The DFT code and BoltzTraP2 26.3.1", "known_error": "In our tests on 18 doped crystals with gaps under 1 eV in r²SCAN, it missed 76 measured coefficients by 24 μV/K in the median, and nine in ten by under 100."}, "notes": ["BoltzTraP2 interpolated the bands from 292 k-points that symmetry leaves distinct, and misses further points near the edges by about 3 meV.", "In an intermetallic compound of a transition metal, HSE06 can make the gap far too wide.", "Each mass is that of one parabolic band with as many holes and the same conductivity or Seebeck coefficient. Those are of the holes alone, and count the undoped crystal's own among them.", "The values without an axis are for grains of all orientations side by side.", "While one sign of carrier conducts, the coefficient depends on how the relaxation time changes with energy, and not on its length. The second set of values has scattering in proportion to the density of states, which in doped crystals missed measurements by more, nearly always falling short, and sometimes had the wrong sign.", "The highest power factor is sought among the dopings of 10¹⁷ to 10²¹ per cm³ that give the coefficient the carriers' own sign, and leave the Fermi level within 0.5 eV of the gap.", "Doping only moves the Fermi level in the static crystal's bands, which is crude at 10²¹ per cm³. Phonon drag and polarons are left out, and whether the crystal can be so doped or so heated isn't calculated."], "caution": "Some of these results are doubtful; see the notes after them.", "structure": {"cell": {"a": 6.04, "c": 11.932}, "sites": [["Hf", "2a", 0, 0, 0], ["Hf", "4d", 0, 0.5, 0.25], ["Ni", "8i", 0.2393, 0.2393, 0.1292], ["Sb", "4c", 0, 0.5, 0], ["Sb", "4e", 0, 0, 0.2627]], "relaxed_in": "r²SCAN", "starting_structure": "a calculated one from the Open Quantum Materials Database"}, "values": {"net_doping_per_cm3": [1e+18, 1e+19, 1e+20, 1e+21], "seebeck_coefficient_microvolt_per_K": {"300 K": [648, 450, 256, 88], "600 K": [679, 530, 333, 145], "900 K": [-41, 379, 372, 181]}, "seebeck_coefficient_with_scattering_by_density_of_states_microvolt_per_K": {"300 K": [572, 376, 199, 53], "600 K": [562, 474, 280, 97], "900 K": [-273, 164, 318, 133]}, "seebeck_coefficient_by_axis_microvolt_per_K": {"a": {"300 K": [648, 450, 255, 84], "600 K": [692, 526, 329, 140], "900 K": [60, 422, 368, 176]}, "c": {"300 K": [649, 451, 260, 98], "600 K": [638, 541, 346, 159], "900 K": [-210, 271, 383, 194]}}, "conductivity_over_relaxation_time_1e18_per_ohm_m_s": {"300 K": [0.033, 0.33, 3.3, 29], "600 K": [0.029, 0.28, 2.8, 25], "900 K": [0.21, 0.3, 2.2, 20]}, "conductivity_over_relaxation_time_by_axis_1e18_per_ohm_m_s": {"a": {"300 K": [0.038, 0.38, 3.8, 34], "600 K": [0.033, 0.32, 3.2, 28], "900 K": [0.2, 0.32, 2.5, 22]}, "c": {"300 K": [0.022, 0.22, 2.2, 21], "600 K": [0.022, 0.2, 2.0, 19], "900 K": [0.23, 0.25, 1.7, 16]}}, "undoped_seebeck_coefficient_microvolt_per_K": {"600 K": -72, "900 K": -112}, "undoped_seebeck_coefficient_with_scattering_by_density_of_states_microvolt_per_K": {"600 K": -394, "900 K": -315}, "undoped_seebeck_coefficient_by_axis_microvolt_per_K": {"a": {"600 K": 113, "900 K": -14}, "c": {"600 K": -357, "900 K": -267}}, "undoped_conductivity_over_relaxation_time_1e18_per_ohm_m_s": {"600 K": 0.0098, "900 K": 0.21}, "undoped_conductivity_over_relaxation_time_by_axis_1e18_per_ohm_m_s": {"a": {"600 K": 0.0089, "900 K": 0.2}, "c": {"600 K": 0.012, "900 K": 0.25}}, "undoped_carriers_of_each_sign_per_cm3": {"600 K": 1.5e+17, "900 K": 3.7e+18}, "fermi_level_below_the_valence_band_top_eV": {"300 K": [-0.12, -0.06, 0.0, 0.11], "600 K": [-0.31, -0.19, -0.07, 0.08], "900 K": [-0.41, -0.34, -0.16, 0.04]}, "conductivity_mass_in_electron_masses": {"300 K": [0.86, 0.86, 0.87, 0.96], "600 K": [1.0, 1.0, 1.0, 1.1], "900 K": [1.2, 1.3, 1.3, 1.4]}, "seebeck_mass_in_electron_masses": {"300 K": [3.3, 3.3, 3.3, 3.1], "600 K": [3.1, 3.1, 3.1, 2.9], "900 K": [2.9, 2.9, 2.8, 2.7]}, "highest_power_factor_over_relaxation_time_1e10_W_per_m_K2_s": {"300 K": 28, "600 K": 54, "900 K": 66}, "doping_at_that_power_factor_per_cm3": {"300 K": 4e+20, "600 K": 7e+20, "900 K": 1e+21}, "seebeck_coefficient_at_that_power_factor_microvolt_per_K": {"300 K": 151, "600 K": 172, "900 K": 184}, "gap_of_these_bands_eV": 0.77}, "ground_state": {"method": "r²SCAN", "program": "dft", "energy_above_hull_meV_per_atom": 0, "magnetic_order": "none"}, "notes_on_the_results": {"notes": ["The undoped crystal's own electrons and holes change the coefficient by 10 μV/K or more up to 10¹⁸ per cm³ at 600 K and up to 10¹⁹ at 900 K, and the second set's often at heavier doping and lower temperature too. Those values, of which some even have their sign reversed, hang on the gap, and on giving electrons and holes the same relaxation time. HSE06 gives these bands a gap of 0.84 eV.", "The bands have a gap of 0.77 eV, against a gap of 0.79 eV without spin–orbit coupling.", "Within 0.3 eV of their top, the valence bands have maxima at Γ (one valley), at the zone-boundary point k = (0.5, 0.5, 0) (one valley, 0.02 eV lower), at Γ (one valley, 0.03 eV lower), at Γ (one valley, 0.06 eV lower) and further off at other points. Here k is in the reciprocal axes of the conventional cell. Valleys with a barrier of under 15 meV between them count as one.", "The undoped values hang on the gap, and the coefficient above all on the assumption that electrons and holes have the same relaxation time. At 300 K the gap is too wide for the sums to give them.", "The remaining notes are on the crystal's structure and ground state.", "Without spin–orbit coupling, a narrow gap in r²SCAN of a compound of Sb, Te, Hg or Tl can be too wide as well as too narrow."]}, "run_times": {"this_property": ["r²SCAN+SOC single point with band energies, 4 runs (11 atoms, 5×5×5 k-mesh): from 18 s (bands at 3 k-points) to 94 s (bands at 181 k-points) on 16 vCPUs (AMD EPYC), summing to 3.2 min.", "BoltzTraP2, band interpolation and Boltzmann transport (11 atoms, 24 bands, 292 irreducible k-points): 18 s on 4 vCPUs (AMD EPYC).", "BoltzTraP2, band interpolation and search for valleys (11 atoms, 24 bands, 292 irreducible k-points): 15 s on 4 vCPUs (AMD EPYC).", "Together these used 53 vCPU-minutes."]}}